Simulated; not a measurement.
{"subject": "Segregation of Cl in place of Sc to the metastable form of the coincidence interface of Al3Sc(111) with N-terminated wurtzite AlN(000-1)", "series": ["Guests in place of Sc at the metastable form of the coincidence interface of Al3Sc(111) with N-terminated wurtzite AlN(000-1), in which the guest changes", "Cl in place of Sc at the interfaces of Al3Sc (L12), in which the other material or the faces that meet changes"], "method": "Plane-wave PAW r²SCAN, at a cutoff of 510 eV, with no spin–orbit coupling, zero-point energy or entropy. The periodic cell has 212 sites and one guest for every 1.16 nm² of the interface, 11.6 Å from its images. Its size is fixed, and its second interface, whose atoms are held, is 16.5 Å away across the Al3Sc. The learned potential PET-MAD proposed forms at the interface from 44 starts. r²SCAN relaxed 6 of those forms, mostly the likeliest to be lowest. The perfect crystal, in a cell of 108 sites, was searched likewise. Throughout, the perfect crystal included, the guest replaces one Sc atom. It may prefer another sort of site, which isn't compared here. A guest beside a vacancy wasn't tried, and a large one may lie lower there. Nor was it tried on the sites of the AlN or inside that, where it may lie lower. Relaxations ran to 0.015 eV/Å, looser than the program's default, on 4 k-points with a Gaussian smearing of 0.25 eV. Each energy is a single point on 20 k-points, at a smearing of 0.15 eV, with a search for lower electronic states, extrapolated to no smearing. In those the program solves a few k-points and interpolates to the rest, which isn't its default, and the search's trials take a coarser mesh. The other cells' meshes are about as dense. The other methods are such single points on r²SCAN's lowest structures, scaled to their own volume of Al3Sc: PBEsol (480 eV, lengths × 0.9961) and RPBE (480 eV, lengths × 1.0128). Neighbours are an element's atoms up to 1.25 times as far as its nearest. A Bader charge is left out where the program warned that the basins are ill-defined. A segregation energy is a form's energy less that of the guest's lowest form in the perfect crystal, so a negative one means that the interface binds it. Whether the guest would dissolve or precipitate isn't tested.", "known_errors": "In our tests on 6 cases at interfaces, twice the area moved the lowest segregation energy by 0.04 eV on average (8% of the mean size, and at most 0.11 eV), and the change in the work of separation by 0.07 eV on average (8% of the mean size, and at most 0.18 eV). Harder searches on other potentials found a form over 0.05 eV lower, in the bulk or at the interface, in none of 20 random cases, and on the faces in 4 of 20. None of those tests had a compound wire or SiO2. ", "lab_check": "Too few measurements could be compared to pass or fail our segregation energies at interfaces. Against the only one, a loosely measured enthalpy at Al's interface with Al₂O₃, r²SCAN bound the guest too weakly, by 57% of the measured size.", "clean_interface": {"method": "r²SCAN", "surface_cells_of_wire_and_partner": [4, 13], "angle_between_their_shortest_lattice_vectors_deg": 13.9, "wire_strain_percent": 0, "partner_principal_strains_percent": [3.2, 3.2], "wire_thickness_A": 16.5, "partner_thickness_A": 10.2, "wire_atoms_in_a_full_layer": 16, "wire_atoms_added_at_the_interface": 12, "wires_outer_layers": [{"atoms": 13, "spacing_from_the_partners_first_layer_A": 1.98}], "pairs_across_the_interface": {"Al-Al": {"shortest_A": 2.92}, "Al-N": {"shortest_A": 1.94, "within_2.3_A": {"pairs_per_nm2": 7.8, "mean_A": 1.95}}, "Sc-Al": {"shortest_A": 3.03, "within_3.49_A": {"pairs_per_nm2": 10.4, "mean_A": 3.23}}, "Sc-N": {"shortest_A": 2.09, "within_2.89_A": {"pairs_per_nm2": 3.5, "mean_A": 2.12}}}, "work_of_separation_J_m2": 3.6, "parted_face": "The faces keep the interface's own arrangement or number of atoms, so they aren't both perfect.", "work_of_adhesion_against_a_perfect_face_J_m2": 3.08, "work_of_parting_one_layer_within_the_wire_J_m2": 1.9, "found_by": "learned potentials' searches over translations and the number of the wire's formula units, with the lowest forms relaxed in r²SCAN. The orientation and termination were chosen, and the interface was kept sharp.", "antisites": "The clean interface already has Al on a site of the crystal's Sc (0.9 Å from the plane). Sites here are named by their atoms in the clean cell. So a guest or vacancy in such an atom's place is really on the other sublattice, and its binding includes that antisite's removal, while the other element in its place restores the crystal's order."}, "doubts": ["Some of these results are doubtful; see the notes after them."], "in_the_perfect_crystal": [{"form": "in place of Sc", "r²SCAN": {"site_without_the_guest": {"neighbours": "12 Al at a mean 2.89 Å", "Voronoi_volume_A3": 17.1}, "guest_to_neighbours_A": {"Al": [2.85, 2.85, 2.85, 2.86, 2.86, 2.86, 2.86, 2.86, 2.86, 2.86, 2.86, 2.86]}, "guest_Voronoi_volume_A3": 16.5, "largest_move_of_the_host_A": 0.04, "guest_Bader_charge_e": -1.07}}], "at_the_interface": [{"form": "in place of Sc, 1.3 Å from the plane", "such_places_per_nm2": 0.86, "r²SCAN": {"site_without_the_guest": {"neighbours": "1 N at a mean 2.10 Å and 10 Al at a mean 3.10 Å", "Voronoi_volume_A3": 19.5}, "guest_off_that_site_A": 1.15, "guest_to_neighbours_A": {"Al": [2.48, 3.0], "Sc": [2.49, 2.64], "N": [2.95, 3.17, 3.33]}, "guest_Voronoi_volume_A3": 21.6, "largest_move_of_the_host_A": 0.94, "guest_Bader_charge_e": -0.92, "segregation_energy_eV": -3.82}}, {"form": "in place of Sc, 1.2 Å from the plane", "such_places_per_nm2": 0.86, "r²SCAN": {"site_without_the_guest": {"neighbours": "1 N at a mean 2.09 Å and 8 Al at a mean 2.98 Å", "Voronoi_volume_A3": 19.3}, "guest_off_that_site_A": 1.45, "guest_to_neighbours_A": {"Al": [2.35], "Sc": [2.54, 2.55], "N": [2.87, 3.16, 3.3]}, "guest_Voronoi_volume_A3": 21.2, "largest_move_of_the_host_A": 0.45, "segregation_energy_eV": -3.35}}, {"form": "in place of Sc, 1.2 Å from the plane", "such_places_per_nm2": 0.86, "r²SCAN": {"site_without_the_guest": {"neighbours": "1 N at a mean 2.09 Å and 10 Al at a mean 3.07 Å", "Voronoi_volume_A3": 19.0}, "guest_off_that_site_A": 1.33, "guest_to_neighbours_A": {"Al": [2.32, 2.59], "Sc": [2.56], "N": [2.88, 3.16, 3.17]}, "guest_Voronoi_volume_A3": 21.0, "largest_move_of_the_host_A": 0.46, "guest_Bader_charge_e": -0.97, "segregation_energy_eV": -3.16}}, {"form": "in place of Sc, 1.6 Å from the plane (the roomiest site)", "such_places_per_nm2": 0.86, "r²SCAN": {"site_without_the_guest": {"neighbours": "1 N at a mean 2.21 Å", "Voronoi_volume_A3": 23.0}, "guest_off_that_site_A": 1.3, "guest_to_neighbours_A": {"Sc": [2.47, 2.53], "Al": [2.85, 3.02, 3.41, 3.48, 3.55], "N": [3.15, 3.39, 3.44]}, "guest_Voronoi_volume_A3": 24.8, "largest_move_of_the_host_A": 0.85, "segregation_energy_eV": -2.91}}, {"form": "in place of Sc, 1.8 Å from the plane (the tightest site)", "such_places_per_nm2": 0.86, "r²SCAN": {"site_without_the_guest": {"neighbours": "11 Al at a mean 2.92 Å", "Voronoi_volume_A3": 18.4}, "guest_off_that_site_A": 1.43, "guest_to_neighbours_A": {"Al": [2.25, 2.26]}, "guest_Voronoi_volume_A3": 20.7, "largest_move_of_the_host_A": 0.39, "guest_Bader_charge_e": -1.06, "segregation_energy_eV": -1.69}}], "lowest_form": {"segregation_energy_eV": {"r²SCAN": -3.82, "PBEsol": -3.05, "RPBE": -3.08}, "agreement": "The methods agree on the sign. In r²SCAN, PBEsol and RPBE the interface binds the guest. They span 0.77 eV, or 20% of the largest."}, "cohesion": {"method": "The cell is parted between its two materials by 13 Å of vacuum, with a dipole correction, and relaxed. The change in the work of separation is the guest's energy on the faces less that in its lowest form at the interface (Rice and Wang's measure), so a positive one strengthens it and a negative one embrittles it. This is ideal brittle parting, with no plasticity, and it matters only as far as the guest gathers there. r²SCAN relaxed 6 forms on the faces, all but one from the potential. The two materials stay joined at the cell's second interface.", "lab_check": "This sort missed its lab check, of the sign of a guest's effect on adhesion. With the guest in the lowest form that counted on either face, r²SCAN (in some cases r²SCAN+rVV10) had the right sign in 12 of 13 cases where it lowers a measured adhesion, and in 6 of 11 where it raises one (3 of 11 before we found values on oxides' faces unsound, and stopped counting them). With the guest kept on the wire's face those were 9 of 13 and 9 of 11. Most of the measurements are loose, and a bare face can be far more reactive than a real one.", "doubts": ["Some of these results are doubtful; see the notes after them."], "with_the_guest_on_the_face_of_the_wire": {"form": "1.5 Å beyond the outermost plane of the face of Al3Sc, with one Sc site left empty 2.5 Å away", "r²SCAN": {"site_without_the_guest": {"neighbours": "6 Al at a mean 2.97 Å and 1 Sc at a mean 3.11 Å"}, "guest_off_that_site_A": 2.52, "guest_to_neighbours_A": {"Al": [2.17]}, "largest_move_of_the_host_A": 2.65, "guest_Bader_charge_e": -0.87, "change_in_work_function_eV": 0.58, "segregation_energy_eV": -5.46}}, "with_the_guest_on_the_face_of_the_other_material": {"form": "1.9 Å beyond the outermost plane of the face of AlN, with one Sc site left empty on the other face", "r²SCAN": {"site_without_the_guest": {"neighbours": "6 Al at a mean 2.97 Å and 1 Sc at a mean 3.11 Å"}, "guest_to_neighbours_A": {"N": [1.8]}, "largest_move_of_the_host_A": 0.15, "guest_Bader_charge_e": -0.1, "change_in_work_function_eV": 0.12}}, "notes_on_the_results": {"doubts": ["In r²SCAN, PBEsol and RPBE, on the faces, the cell without the guest is magnetic, and the guest can change its moments.", "The clean Al3Sc parts more easily within itself, so this isn't where the joint would break, and its own atoms may also gain by staying on the other face.", "So its faces are metastable, and the value of a guest that disturbs them is unsure by up to about 1.0 eV."]}}, "structure": {"about": "The lowest form at the interface, relaxed in r²SCAN, in Å, from the guest outwards. The interface is normal to z.", "cell": [[11.558, 0.0, 0.0], [-5.779, 10.01, 0.0], [0.389, -1.811, 26.69]], "atoms": "Cl 0.00 0.00 0.00; Al 0.91 -0.83 -2.15; Sc -2.25 -1.06 -0.03; Sc -1.33 2.28 0.18; N 1.03 -0.20 2.75; Al -0.52 1.73 -2.40; Al -0.31 -1.49 2.77; N -2.10 -1.00 2.15; Al 0.58 1.59 2.85; N -1.20 2.12 2.27; Al 2.37 1.62 -1.91; Al 2.20 3.02 0.38; Al -0.66 -3.12 -2.06; Al -2.52 0.79 2.75; Al 0.05 -3.86 0.29; N 0.15 -3.32 2.15; Al 2.80 -0.71 2.88; Al -3.19 1.56 -2.04; Al 4.03 0.67 0.37; N 1.92 2.88 2.28; Al 2.17 -3.29 -1.79; Al 3.53 -2.51 0.37; Sc 3.80 -0.86 -2.04; Al -4.45 1.16 0.29; Sc 0.97 0.83 -4.47; N 3.24 -2.49 2.29; Al -0.57 -1.63 -4.36; Sc 0.94 4.22 -1.93; N 4.13 0.56 2.29; Al -1.97 0.78 -4.45; Al -3.39 -2.26 2.80; N -0.37 -1.55 4.70; Al -1.94 4.14 -1.99; N -4.32 1.34 2.23; Al 1.91 -3.76 2.80; N 0.57 1.69 4.75; Al -3.47 -3.13 -2.00; Al -1.64 3.91 2.83; Al -2.85 -4.23 0.35; Al 1.01 -0.19 5.01; Al 3.69 2.34 2.84; Al -4.74 -0.76 -2.11; Al 2.36 -1.67 -4.42; N -2.51 0.81 4.67; Al -1.19 -4.59 2.80; N -2.98 -4.08 2.28; Al -0.51 3.38 -4.47; Al 1.46 4.67 2.82; N 2.89 -0.72 4.81; Al -2.09 -0.98 5.25; Al -3.27 4.69 0.37; Al -3.39 -1.64 -4.38; Al -1.20 2.13 5.25; Al 3.82 0.83 -4.36; Al 2.36 3.33 -4.33; N -3.41 4.45 2.28; Al 0.88 -4.16 -4.32; Al 0.13 -3.28 5.27; N -3.41 -2.26 4.70; Al 1.91 2.92 5.26; Al -5.65 0.05 2.82; N 1.90 -3.78 4.70; Al -4.72 3.14 2.80; N -1.65 3.93 4.73; Sc -2.00 -4.19 -4.36; Al -3.39 3.32 -4.34; N 3.70 2.36 4.76; Al 5.24 -3.29 -2.00; Al 5.01 -3.03 2.84; Sc -4.87 0.86 -4.38; Sc -4.86 4.11 -1.91; N -1.19 -4.57 4.70; Al 3.26 -2.52 5.27; Sc 6.37 -2.05 0.28; Al 4.16 0.58 5.32; Al -6.30 1.65 -1.89; Al -0.55 -0.03 -6.78; Al -4.26 1.35 5.23; N 6.36 -1.75 2.35; Al 5.27 -1.67 -4.40; Sc 3.77 -4.15 -4.32; N 1.00 -0.17 7.06; Al 5.27 -4.83 0.39; Al 2.36 -0.04 -6.78; Al -2.96 -4.04 5.25; Sc 0.90 -2.53 -6.75; Al 0.89 2.49 -6.78; N -5.63 0.08 4.75; N -4.72 3.14 4.70; Al -1.99 -2.54 -6.75; Al -6.62 3.47 0.41; Sc -2.01 2.49 -6.79; N -2.08 -0.94 7.16; N 5.02 -3.03 4.73; N -1.19 2.13 7.15; Al -3.45 -0.02 -6.77; N 5.48 -4.82 2.33; Al -3.42 4.44 5.25; N -6.51 3.62 2.33; Al -0.29 -1.45 7.66; Al 0.60 1.62 7.66; N 0.15 -3.26 7.17; N 1.92 2.95 7.16; Sc 3.79 2.48 -6.72; Al 2.72 -0.75 7.60; Al 3.79 -2.53 -6.75; Al -2.48 0.85 7.72; N 3.24 -2.53 7.16; Al -6.30 3.34 -4.33; N -4.25 1.36 7.14; Al 6.37 -1.75 5.22; Al -0.56 4.99 -6.76; N 4.17 0.60 7.30; Al 5.23 -0.04 -6.75; Al -4.88 2.49 -6.75; Al 2.33 4.98 -6.74; Al -3.40 -2.24 7.69; N -2.96 -4.03 7.16; Al -1.63 3.93 7.68; Al 1.91 -3.80 7.72; Al 3.69 2.50 7.63; Al 6.69 -4.14 -4.36; Al 5.48 -4.82 5.26; Al -1.17 -4.53 7.69; Al -7.76 4.16 -1.97; Al -3.44 4.98 -6.74; N -3.41 4.44 7.15; Al -6.50 3.66 5.23; Al 0.89 -0.89 -9.13; Al -0.56 1.61 -9.14; Sc -2.00 -0.89 -9.14; Al -5.52 0.04 7.63; Al 2.34 1.61 -9.12; Al -4.72 3.14 7.69; Al 5.02 -3.01 7.69; N -0.28 -1.44 9.59; N 6.38 -1.75 7.13; N 0.63 1.67 9.58; Al -0.57 -3.38 -9.12; Sc 6.68 -2.54 -6.77; Al -3.45 1.63 -9.14; Sc 3.79 -0.89 -9.14; N 2.79 -0.69 9.53; N -2.46 0.86 9.65; Al 2.34 -3.39 -9.12; Sc 0.88 4.12 -9.14; N 7.26 -5.31 4.72; N 5.48 -4.80 7.16; Al -2.01 4.13 -9.13; Al 1.04 -0.12 10.19; N -6.49 3.69 7.13; Al -3.45 -3.39 -9.13; Al 4.16 0.61 9.47; Al -4.89 -0.88 -9.13; N -3.40 -2.22 9.59; Al -2.06 -0.96 10.19; N -1.62 3.94 9.58; Al -1.13 2.19 10.20; Al -6.32 4.98 -6.73; N 3.72 2.44 9.54; N 1.91 -3.80 9.65; N -1.17 -4.53 9.59; Al 0.14 -3.23 10.18; Al 1.95 2.94 10.21; Al 3.24 -2.47 10.20; N -5.59 0.07 9.54; Al 5.22 -3.39 -9.13; N -4.71 3.12 9.59; Sc -4.89 4.13 -9.13; Al -4.27 1.35 10.21; N 5.00 -2.98 9.58; Al -6.33 1.62 -9.11; Al -2.93 -4.00 10.19; Sc 0.89 0.73 -11.48; Al -0.58 -1.74 -11.52; Al -2.01 0.75 -11.51; Al 7.25 -5.28 7.72; Al 2.35 -1.74 -11.52; Al 2.40 -5.62 10.19; Al -0.57 3.25 -11.53; Al 3.79 0.75 -11.48; Al 6.35 -1.73 10.19; Al -3.45 -1.73 -11.52; Al 2.30 3.25 -11.48; Al -3.47 3.29 -11.52; Al 5.42 -4.76 10.19; Sc -4.88 0.79 -11.47; Al -6.47 3.67 10.19; Al -7.79 4.13 -9.10; Al 5.22 -1.74 -11.54; Al -0.18 -1.91 12.73; Al 1.25 0.54 12.81; Al 0.86 5.74 -11.51; Sc -1.69 0.59 12.83; Sc -2.01 5.77 -11.47; Al -0.23 3.06 12.77; N 7.25 -5.25 9.66; Al -3.09 -1.90 12.73; Al 2.74 -1.90 12.83; Al 2.68 3.04 12.84; Al -3.10 3.15 12.77; Al -6.35 3.29 -11.48; Sc 4.14 0.59 12.92; Al -1.65 -4.42 12.74; Sc 1.28 -4.37 12.83; Al -4.56 0.62 12.83; Al -4.92 5.77 -11.53; Al 5.63 -1.89 12.80; Al 4.19 -4.43 12.76; Al -6.02 3.12 12.81; Sc -7.83 5.78 -11.47; Sc 7.06 -4.46 12.83"}, "notes_on_the_results": {"doubts": ["The clean interface is only metastable. "]}, "run_times": ["relaxations with the learned potential PET-MAD, which propose the guest's sites, 3 runs (108 to 212 atoms): 102 to 650 s each on 16 vCPUs (AMD EPYC, Intel Xeon).", "r²SCAN relaxation, 12 runs (108 to 212 atoms): 79 to 754 s each on 8 vCPUs (AMD EPYC, AMD EPYC 9755, Intel Xeon).", "r²SCAN single point, with a search for lower electronic states, in the DFT code, 2 runs (108 atoms): 355 to 517 s each on 8 vCPUs (AMD EPYC).", "PBEsol stresses of the perfect crystal, for its lattice, in the DFT code (4 atoms): 5 s on 16 vCPUs (AMD EPYC).", "PBEsol single point, with a search for lower electronic states, in the DFT code, 2 runs (108 atoms): 137 to 139 s each on 8 vCPUs (AMD EPYC).", "RPBE stresses of the perfect crystal, for its lattice, in the DFT code (4 atoms): 5 s on 16 vCPUs (AMD EPYC).", "RPBE single point, with a search for lower electronic states, in the DFT code, 2 runs (108 atoms): 105 to 166 s each on 8 vCPUs (AMD EPYC).", "r²SCAN single point, with a search for lower electronic states, in the DFT code, 6 runs (212 atoms): 732 to 1,781 s each on 16 vCPUs (AMD EPYC, AMD EPYC 9755, Intel Xeon).", "PBEsol single point, with a search for lower electronic states, in the DFT code, 4 runs (212 atoms): 23 to 86 s each on one H100.", "PBEsol single point, with a search for lower electronic states, in the DFT code, 2 runs (212 atoms): 20 to 82 s each on one H200.", "RPBE single point, with a search for lower electronic states, in the DFT code, 4 runs (212 atoms): 25 to 101 s each on one H100.", "RPBE single point, with a search for lower electronic states, in the DFT code, 2 runs (212 atoms): 22 to 90 s each on one H200.", "r²SCAN relaxation (212 atoms): 701 s on 16 vCPUs (AMD EPYC).", "r²SCAN relaxation, 10 runs (212 atoms): 34 to 112 s each on one H100.", "r²SCAN single point, with a search for lower electronic states, in the DFT code (212 atoms): 120 s on one H200.", "r²SCAN single point, with a search for lower electronic states, in the DFT code, 3 runs (212 atoms): 120 to 143 s each on one H100."]}